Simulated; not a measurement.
{"formula": "Cs3Pu3SbSe8", "space_group": "R-3m", "property": "Mössbauer parameters", "of": {"nucleus": "121Sb"}, "method": {"name": "r²SCAN+rVV10", "program": "dft", "known_error": "In our tests its isomer shifts missed 16 measured ones by 0.5 mm/s on average, and its quadrupole couplings missed 83 measured ones of various elements, three of them Sb's, by 10% in the median."}, "notes": ["The parameters are for atoms at rest. Velocities are for the γ ray of 37.13 keV. The coupling is eQVzz, for the ground level's tabulated quadrupole moment Q of −543 mb (Stone, IAEA, INDC(NDS)-0833, 2021).", "The hyperfine field rests on the calculated magnetic order, leaves out its orbital and dipolar parts, and isn't given as a value. At Sb in Pd₂MnSb it was 15% too large (Phys. Rev. C 13, OSTI 7362589).", "The isomer shift is against InSb, from the density at the nucleus by a straight line that is fitted to the measured shifts of 16 sites. In our tests that line put InSb itself at +0.47 mm/s, and not at zero. How well it ranks similar crystals hasn't been tested.", "Spin–orbit coupling is left out, which can move the gradients at and beside Pu and Sb. In our tests it moved some heavy elements' by next to nothing, and Bi's in Bi₂Se₃ by over half.", "The gradients are those of the magnetic state, whose order, uneven filling of the orbitals or slight distortion can give a site a gradient or an asymmetry that the structure's symmetry forbids.", "The remaining notes are on the crystal's structure and ground state.", "A partly filled 5f shell has several states in r²SCAN, and a calculation can end in one that is up to 0.1 eV per atom above the lowest, with another gap and another ranking of the magnetic orders.", "r²SCAN+rVV10 can give a metal moments that are too large, or that the real one lacks, and can choose the wrong order."], "caution": "The crystal's structure or ground state is in some doubt; see the notes after the results.", "values": {"sites": {"Sb": {"isomer_shift_mm_per_s": -7.96, "quadrupole_coupling_mm_per_s": 1.7, "Vzz_1e21_V_per_m2": -3.88, "asymmetry": 0, "Vzz_axis": "along c", "contact_hyperfine_field_T": null}}}, "structure": {"cell": {"a": 8.489, "c": 25.097}, "sites": [["Cs", "9d", 0.5, 0, 0.5], ["Pu", "9e", 0.5, 0, 0], ["Sb", "3a", 0, 0, 0], ["Se", "6c", 0, 0, 0.2709], ["Se", "18h", 0.167, 0.833, 0.6059]], "relaxed_in": "r²SCAN+rVV10", "starting_structure": "a calculated one from the Alexandria database"}, "ground_state": {"method": "r²SCAN+rVV10", "program": "dft", "energy_above_hull_meV_per_atom": 16, "magnetic_order": "ferromagnetic", "kind_of_order_is_decided_in_this_method": false}, "notes_on_the_results": {"notes": ["At Sb the calculation gives a contact hyperfine field of −25.3 T, counted as positive along the crystal's net spin moment.", "By Löwdin's projections, Sb's valence shell holds 1.94 s and 2.31 p electrons, of which the p orbital along the axis of Vzz holds 0.80 electrons, and the two across it 0.75 each on average. These counts move charge from anions to cations, so they compare only between sites with like neighbours, and to about 0.03 electron. In our tests an imbalance of under 0.2 electron followed the gradient poorly. In a few test crystals an s electron was worth about −19 mm/s of shift, and a p electron +1.", "The remaining notes are on the crystal's structure and ground state.", "The ground state's moments on plutonium are the spins alone, without the orbital moments that spin–orbit coupling brings. The real moments on plutonium, and their order, may be quite different, or they may vanish.", "The magnetic order is undecided, since the lowest states are too close to rank with confidence.", "The ground state's Fermi level lies less than 0.1 eV below a gap of about 0.4 eV, with 1 hole between them for every 15 atoms. r²SCAN puts the filled 5f levels of plutonium too high and the empty ones too low, which can close a gap, and then makes its magnetic order unreliable."]}, "run_times": {"this_property": ["r²SCAN+rVV10 single point with electric field gradients, 2 runs (15 atoms, spin-polarised): 1.8 min (200 k-points) and 3.0 min (432 k-points) on 16 vCPUs (Intel Xeon).", "r²SCAN+rVV10 single point (15 atoms, 200 k-points, spin-polarised): 2.0 min on 16 vCPUs (Intel Xeon).", "Together these used 1.8 vCPU-hours."]}}